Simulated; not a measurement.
{"formula": "Cs2NdTmSe4", "space_group": "P2/m", "property": "effective masses", "method": {"name": "r²SCAN+rVV10 without spin–orbit coupling or phonons, as the bare bands' conductivity masses, averaged over each edge's carriers at 300 K", "program": "Our DFT code and BoltzTraP2 26.3.1", "known_error": "We have no test with 4f electrons in the core, and in our tests against HSE06 with spin–orbit coupling, r²SCAN's mean masses were 8% off for the electrons of 12 semiconductors and 13% off for the holes of nine, which were mostly too light."}, "notes": ["A carrier's mass is the harmonic mean over directions.", "The distance to the next band is the least at one k-point, among the states within 0.1 eV of the edge.", "Real 4f levels, which are left out, can lie within the gap, and then take the place of a band edge.", "The remaining notes are on the crystal's structure and ground state.", "Nd and Tm are calculated as trivalent, with their 4f electrons held in the core, so those moments and levels are left out. Their PAW files are pslibrary's, regenerated with an added f projector that was set by agreement with VASP.", "Tm's empty 4f level may really lie below the conduction band, and narrow the gap.", "The gap in r²SCAN+rVV10 is usually too narrow, unless a real 4f level lies inside it."], "values": {"electron_mass_mₑ": 0.48, "electron_masses_by_direction_mₑ": {"along b": 0.39, "at 6° from the normal to the bc plane": 0.49, "at 6° from c": 0.61}, "electron_density_of_states_mass_mₑ": 0.92, "effective_density_of_conduction_states_at_300_K_per_cm3": 2.2e+19, "conduction_bottom_at": "Γ", "distance_to_the_next_conduction_band_eV": 0.0, "hole_mass_mₑ": 0.74, "hole_masses_by_direction_mₑ": {"along a": 0.52, "along b": 0.54, "normal to the ab plane": 3.5}, "hole_density_of_states_mass_mₑ": 1.4, "effective_density_of_valence_states_at_300_K_per_cm3": 4.3e+19, "valence_top_at": "Γ", "distance_to_the_next_valence_band_eV": 0.0}, "structure": {"cell": {"a": 7.365, "b": 4.248, "c": 8.677, "beta": 106.39}, "sites": [["Cs", "1a", 0, 0, 0], ["Cs", "1e", 0.5, 0.5, 0], ["Nd", "1f", 0, 0.5, 0.5], ["Tm", "1g", 0.5, 0, 0.5], ["Se", "2m", 0.2409, 0, 0.6902], ["Se", "2n", 0.2816, 0.5, 0.3141]], "relaxed_in": "r²SCAN+rVV10", "starting_structure": "a calculated one from the Alexandria database"}, "ground_state": {"method": "r²SCAN+rVV10", "program": "our DFT code", "energy_above_hull_meV_per_atom": 10, "magnetic_order_without_4f_moments": "none"}, "notes_on_the_results": {"notes": ["Two bands meet at the valence top, to within 5 meV."]}, "run_times": {"this_property": ["Our DFT code, r²SCAN+rVV10 single point with band energies (8 atoms, 36 k-points, bands at 63 k-points): 27 s on 4 vCPUs (Intel Xeon).", "Our DFT code, r²SCAN+rVV10 single point with band energies, 5 runs (8 atoms, 36 k-points): from 16 s (bands at 255 k-points) to 21 s (bands at 320 k-points) on 16 vCPUs (Intel Xeon), summing to 94 s.", "BoltzTraP2, band interpolation and Boltzmann transport (8 atoms, 5 bands, 679 irreducible k-points): 21 s on 4 vCPUs (AMD EPYC).", "Together these used 28 vCPU-minutes."]}}